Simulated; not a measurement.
{"property": "XPS core-level shifts at a defect", "host": "monoclinic HfO₂", "formula": "HfO2", "space_group": "P2_1/c", "defect": "Mg on a site of Hf next to Ti on a site of Hf", "symbol": "Mg_Hf–Ti_Hf(-2)", "charge": -2, "series": ["Core-level shifts of Mg in monoclinic HfO₂", "Core-level shifts of Ti in monoclinic HfO₂", "Core-level shifts of the host's atoms around a guest on a site of Hf next to Ti on a site of Hf in monoclinic HfO₂"], "method": "Every value is calculated by DFT, and not measured, in the plane-wave PAW program VASP 6.6.1. The cell has 144 sites, on a lattice from r²SCAN in our DFT code, with one mean-value k-point, a cutoff of 410 eV and the PAW files Hf_sv_GW, Mg_GW, O and Ti_sv. The start is the lowest state of this charge in an earlier search of many sites, shapes and spins, in r²SCAN and HSE06. Its relaxation is in the meta-GGA r²SCAN, as a closed shell. That state's bonds, charges and core levels are used to choose at most three atoms, within 5.5 Å of the defect. On that structure, r²SCAN, the screened hybrid HSE06 and the GGA PBEsol give each one's binding energy as the difference of two total energies (ΔSCF), without and with a whole core hole. Its electron leaves the cell, the valence electrons relax, and the atoms and the other core electrons are held. The hole has no spin, and there is no spin–orbit coupling. Such an energy holds a constant of the PAW file, so only its shift is given, from a reference in the same supercell. Our own code aligns each cell with the perfect one by its far atoms' core levels, and takes out the potential of a charged defect's images, as Kumagai and Oba's point charges (Phys. Rev. B 89, 195205) in the crystal's calculated static permittivity. Bader charges are from critic2, with the smooth valence density summed in the whole density's basins, so they can differ from all-electron ones. The warm-ups start from neutral atoms' density, which in a charged cell draws a harmless warning from VASP's mixer (BRMIX).", "definitions": "A positive shift is to a higher binding energy. It's that between two peaks of one sample, with one Fermi level, in the limit of few defects. A defect that moves the Fermi level also moves all the peaks together, which isn't counted. A charged defect's own potential is counted, with no screening by free carriers or by a nearby defect of the other sign. The initial-state part is from the Kohn–Sham core level in the ground state, and the screening part is the rest, which is negative where the electrons screen the hole better than at the reference. The final state is the one that an SCF with a closed shell reached, and there are no satellites, widths or intensities. Few atoms lie beside a dilute defect, so a shift doesn't show that its peak could be seen. A small v is a vacancy.", "lab_check": "This method missed its lab check, whose mark was a mean miss of 25%. On 36 shifts of a host's atom with one or two known bonds changed, r²SCAN's mean miss was 0.63 eV, or 56% of the measured shifts' mean size (59% in HSE06 and 52% in PBEsol). Of the 34 that were measured at 0.3 eV or more, it gave 33 the right sign and 1 almost no shift, but it gave the smaller shift of Si–H in silicon the wrong sign. All are lines of O, C, Si, Ge or As, so no metal's line was checked, and none was measured at a lone defect in a bulk crystal. They are of the same bond at a surface, at an interface or in a film, where its strain, screening and charge differ. Our shift was too large in 13 of the 14 where our defect was charged (mostly O–H), and too small in 15 of the 22 where it was neutral. On 6 shifts between two forms of a guest, mostly in heavily doped or implanted samples, r²SCAN's mean miss was 2.55 eV (89%), with every sign right. Most of that miss is from two shifts in SiO₂ between forms of opposite charge, which it made about 2.5 times too large.", "known_error": "In our tests in r²SCAN, a cell about twice as large moved 35 shifts at 16 charged defects by a mean 0.02 eV (1.5% of their mean size) and at most 0.08, and 12 shifts at 6 neutral ones by a mean 0.04 eV (6%) and at most 0.15, at a deep defect in silicon. A cutoff of 600 eV with harder PAW files for the light elements moved 20 shifts by a mean 0.01 eV (0.7%). Like atoms' core levels in the perfect cells differ by up to 0.04 eV, and mostly by under 0.01, so a shift of under 0.1 eV means little. Searching 61 defects again, with three times the random moves, found a lower state at 7 of their 183 stable charges (4%).", "notes": ["In our test on one pair of gas molecules, the frozen core of this PAW file for Mg made the Mg 2p shift 13% larger than all-electron ΔSCF's in PySCF."], "lines": [{"line": "Mg 2p", "atom": "Mg1", "which": "the defect's own Mg", "neighbours_in_r²SCAN": "7 O at 2.07 to 2.49 Å", "Bader_charge_in_r²SCAN_e": 1.71, "against": "the line of Mg_Hf(-2) in the same crystal", "shift_eV": {"r²SCAN": 0.17, "HSE06": 0.18, "PBEsol": 0.16}, "agreement_between_methods": "The three methods agree on the sign. They span 0.02 eV, or 12% of their mean size.", "parts_in_r²SCAN_eV": {"initial_state": 0.19, "screening": -0.02}, "alignment_and_images_included_in_r²SCAN_eV": -0.01, "reference_sites_in_r²SCAN": [{"neighbours": "7 O at 2.01 to 2.49 Å", "Bader_charge_e": 1.71}]}, {"line": "Ti 2p", "atom": "Ti2", "which": "the defect's own Ti", "neighbours_in_r²SCAN": "7 O at 1.80 to 2.37 Å", "Bader_charge_in_r²SCAN_e": 2.29, "against": "the line of Ti_Hf(0) in the same crystal", "shift_eV": {"r²SCAN": -0.6, "HSE06": -0.65, "PBEsol": -0.58}, "agreement_between_methods": "The three methods agree on the sign. They span 0.07 eV, or 11% of their mean size.", "parts_in_r²SCAN_eV": {"initial_state": -0.74, "screening": 0.14}, "alignment_and_images_included_in_r²SCAN_eV": -0.44, "reference_sites_in_r²SCAN": [{"neighbours": "7 O at 1.89 to 2.31 Å", "Bader_charge_e": 2.32}]}, {"line": "O 1s", "atom": "O3", "which": "the O whose bonds the defect changes most, or one of several such, which is on or near a site of its own, 1.8 Å from the nearest part of the defect", "neighbours_in_r²SCAN": "1 Ti at 1.80 Å, 1 Mg at 2.09 Å and 1 Hf at 2.14 Å", "Bader_charge_in_r²SCAN_e": -1.2, "against": "the line of O on the same kind of site in the perfect crystal", "shift_eV": {"r²SCAN": -0.51, "HSE06": -0.51, "PBEsol": -0.51}, "shift_from_the_mean_line_of_all_its_sites_eV": {"r²SCAN": -0.75, "HSE06": -0.77, "PBEsol": -0.75}, "agreement_between_methods": "The three methods agree on the sign. They span 0.00 eV, or 0% of their mean size.", "parts_in_r²SCAN_eV": {"initial_state": -0.19, "screening": -0.32}, "alignment_and_images_included_in_r²SCAN_eV": -0.49, "reference_sites_in_r²SCAN": [{"share": 0.5, "neighbours": "4 Hf at 2.14 to 2.25 Å", "Bader_charge_e": -1.35, "shift_from_the_mean_eV": 0.24}, {"is_this_atom's": true, "share": 0.5, "neighbours": "3 Hf at 2.04 to 2.14 Å", "Bader_charge_e": -1.29, "shift_from_the_mean_eV": -0.24}]}], "structure_in_r²SCAN": {"shape": "One Mg lies on a 7-fold site of Hf, with 7 O at 2.07 to 2.49 Å. One Ti lies on a 7-fold site of Hf, with 7 O at 1.80 to 2.37 Å. Those two atoms are 3.71 Å apart.", "largest_force_eV_per_Å": 0.04, "triplet_above_the_closed_shell_at_this_structure_and_k_point_eV": 3.86, "nearest_and_most_shifted_atoms": {"columns": "atom, x, y and z (Å from the defect's middle), Bader charge (e), and initial-state shift (eV; Hf 4f, Mg 2p, O 1s and Ti 2p) from its own site in the perfect crystal, or for one of the defect's own atoms from its reference", "rows": ["Mg1 -1.365 1.233 0.244 +1.71 +0.19", "Ti2 1.365 -1.233 -0.244 +2.29 -0.74", "O3 0.378 0.092 0.464 -1.20 -0.19", "O4 -0.190 -2.364 -0.515 -1.25 -0.15", "O5 0.739 -0.659 -2.092 -1.25 -0.17", "O6 -0.266 2.792 -0.549 -1.32 -0.95", "O7 -0.649 1.942 2.096 -1.32 -0.83", "O8 2.085 -2.688 1.120 -1.33 -0.39", "O9 2.984 -0.215 -1.178 -1.33 -0.36", "O10 -2.089 -0.171 -1.240 -1.38 -0.81", "O11 -2.545 -0.292 1.411 -1.36 -0.68", "O12 -3.042 2.427 1.201 -1.38 -0.86", "O13 2.660 -0.208 1.428 -1.33 -0.59", "O14 2.563 -2.878 -1.464 -1.34 -0.51", "O15 -2.660 2.420 -1.527 -1.35 -0.88", "Hf16 1.022 0.862 2.356 +2.64 -0.45"]}, "references": {"Mg_Hf(-2)": "One Mg lies on a 7-fold site of Hf, with 7 O at 2.01 to 2.49 Å.", "Ti_Hf(0)": "One Ti lies on a 7-fold site of Hf, with 7 O at 1.89 to 2.31 Å."}, "primitive_cell_Å": ["5.1136 0.0000 -0.0068", "0.0000 5.1816 0.0000", "-0.8647 0.0000 5.2237"], "supercell_matrix": [[-1, 2, -1], [1, 2, 1], [2, -1, -1]], "nearest_image_Å": 12.4}, "run_times": ["r²SCAN relaxation in VASP, with core levels and a triplet's single point, 3 runs (144 atoms): 708 to 919 s each on 16 vCPUs (AMD EPYC, Intel Xeon).", "r²SCAN relaxation of the perfect cell in VASP, with core levels and Bader charges (144 atoms): 341 s on 16 vCPUs (AMD EPYC).", "r²SCAN single point in VASP, and its Bader charges in critic2, 4 runs (144 atoms): 274 to 472 s each on 16 vCPUs (AMD EPYC).", "r²SCAN single points without a core hole and with each, in VASP, from a semilocal warm-up, 4 runs (144 atoms): 468 to 2,287 s each on 16 vCPUs (AMD EPYC, Intel Xeon).", "HSE06 single point without a core hole, in VASP, from a semilocal warm-up, 4 runs (144 atoms): 1,096 to 2,226 s each on 16 vCPUs (AMD EPYC, Intel Xeon).", "HSE06 single point with a core hole, in VASP, from a semilocal warm-up, 7 runs (144 atoms): 1,254 to 14,656 s each on 16 vCPUs (AMD EPYC, Intel Xeon).", "PBEsol single points without a core hole and with each, in VASP, from a semilocal warm-up, 4 runs (144 atoms): 219 to 995 s each on 16 vCPUs (AMD EPYC).", "PBEsol single point without a core hole, in VASP, from a semilocal warm-up (144 atoms): 222 s on 16 vCPUs (AMD EPYC)."]}